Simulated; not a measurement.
{"formula": "La4BiSb2Se", "space_group": "P2/m", "property": "orbital make-up of the electronic states", "method": {"name": "r²SCAN+rVV10, with Löwdin's projections of the states", "program": "our DFT code", "known_error": "In our tests on 61 crystals, our DFT code and VASP agreed within 0.05 eV on a centre and 1 point on a share nine times in ten, but another choice of orbitals often changes a share by 10 to 60% of itself, and typically moves a centre by 0.1 eV, or by 0.3 for an early metal's d and 0.7 for a metal's p."}, "notes": ["Our DFT code projects the states on free atoms' orbitals, made orthogonal by Löwdin's method, and our own script averages over energy, so counts and shares are approximate.", "A shell's centre is the mean energy of the middle 80% of its filled states, over all its element's atoms, and its marks are the means around their 10% and 90% points. Its count includes its share of the bonds, so a formally empty shell has one too.", "Energies are from the Fermi level, and states are counted down to −12 eV, or −17 for La 5d, Bi 6s, Bi 6p, Sb 5s, Sb 5p and Se 4p. A shell may have gaps between its marks, so its centre is a mean and needn't be a level. Weight in a distant band can pull a mark far out, and the centre too.", "Densities of states are of both spins, and are converged to about 5%, except beside narrow peaks and in dips. Those at the Fermi level are averaged over about 0.1 eV, so beside a steep edge they take in its tail.", "The rest of the states lies in shells that aren't named, such as most elements' outer s, or in no orbital, as between the atoms. Most metals' empty p shells aren't projected on, so their neighbours' counts and shares take in part of that weight.", "The d shell of La is wide enough to take in part of the neighbours' states, so its weight in the filled states and at the Fermi level can be too high.", "The f shell of La is empty in the free atom, so its count is mixed in from other states, and its weight in the filled states and at the Fermi level depends much on the projection.", "These states are calculated without spin–orbit coupling, which would split Bi 6p, Sb 5p and Se 4p."], "values": {"filled_shells": {"La 5d": {"electrons_per_atom": 2.0, "centre_eV": null, "lower_mark_eV": null, "upper_mark_eV": -0.9}, "La 4f": {"electrons_per_atom": 0.2, "centre_eV": -1.91, "lower_mark_eV": -4.4, "upper_mark_eV": -0.5}, "Bi 6s": {"electrons_per_atom": 1.5, "centre_eV": -10.79, "lower_mark_eV": -10.9, "upper_mark_eV": -10.4}, "Bi 6p": {"electrons_per_atom": 3.7, "centre_eV": -2.22, "lower_mark_eV": -3.2, "upper_mark_eV": -1.4}, "Sb 5s": {"electrons_per_atom": 1.5, "centre_eV": -9.12, "lower_mark_eV": -9.3, "upper_mark_eV": -8.9}, "Sb 5p": {"electrons_per_atom": 3.7, "centre_eV": -2.31, "lower_mark_eV": -3.2, "upper_mark_eV": -1.6}, "Se 4p": {"electrons_per_atom": 4.6, "centre_eV": -4.04, "lower_mark_eV": -4.4, "upper_mark_eV": -3.0}}, "states_at_the_fermi_level_per_eV_per_atom": 0.3, "mean_states_per_eV_per_atom_in_ranges_from_the_fermi_level": {"−1.5 to 0 eV": 0.2, "−0.3 to 0 eV": 0.25, "0 to 0.3 eV": 0.42, "0 to 1.5 eV": 0.99}, "shares_at_the_fermi_level_percent": {"La 5d": 73, "La 4f": 12, "Sb 5p": 6, "Bi 6p": 3, "Se 4p": 2, "the rest": 4}, "states_at_the_fermi_level_per_eV_per_atom_of_its_element": {"La 5d": 0.44, "La 4f": 0.069, "Bi 6s": 0.001, "Bi 6p": 0.083, "Sb 5s": 0.001, "Sb 5p": 0.067, "Se 4p": 0.039}}, "structure": {"cell": {"a": 7.896, "b": 4.566, "c": 7.893, "beta": 109.47}, "sites": [["La", "2m", 0.2479, 0, 0.7449], ["La", "2n", 0.2507, 0.5, 0.2556], ["Bi", "1a", 0, 0, 0], ["Sb", "1e", 0.5, 0.5, 0], ["Sb", "1g", 0.5, 0, 0.5], ["Se", "1f", 0, 0.5, 0.5]], "relaxed_in": "r²SCAN+rVV10", "starting_structure": "a calculated one from the Alexandria database"}, "ground_state": {"method": "r²SCAN+rVV10", "program": "our DFT code", "energy_above_hull_meV_per_atom": 10, "magnetic_order": "none"}, "notes_on_the_results": {"notes": ["Part of La 5d lies far down, among the s bands, which pull its lower mark down to −7.6 eV, and can pull its centre too, which comes out at −2.72 eV, so neither is given as a value.", "Within 1.5 eV of the Fermi level the density of states, per eV and atom and averaged over about 0.1 eV, is highest (4.98) at the upper end of that range. Within 1.5 eV of the Fermi level it is lowest (0.035) at −0.80 eV."]}, "run_times": {"this_property": ["Our DFT code, r²SCAN+rVV10 single point with density of states (8 atoms, 200 k-points, 1,215-point k-mesh for the density of states): 51 s on 16 vCPUs (AMD EPYC)."]}}